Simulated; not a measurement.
{"material": "amorphous Si₉₅Ba₅ oxynitride with 19% N", "nominal_atomic_percent": {"Ba": 1.8, "N": 12.17, "O": 51.87, "Si": 34.16}, "how_its_cells_were_made": "The learned potential PET-MAD-S 1.6 cooled 6 melts of about 99 atoms (starting temperature 4000 to 4500 K) at 89 to 99 K/ps, with its pressure corrected to DFT's, to 45% of their starting temperature, and then to 300 K in a few ps. VASP, in r²SCAN+rVV10 without spin, then relaxed each glass's atoms and volume at 0 K. Springs kept the hot anions from pairing. So fast a quench leaves more disorder than a real glass has, and the composition may really crystallise or unmix.", "cell": "Number 5 of 6. One cell's values scatter about the glass's.", "atoms_in_the_cell": {"Ba": 2, "N": 12, "O": 52, "Si": 34}, "structure": {"method": "A learned potential's quench, last relaxed in r²SCAN+rVV10 by our DFT code.", "cubic_cell_side_angstrom": 11.256, "positions_angstrom": {"Ba": [[5.16, 4.87, 7.7], [0.95, 4.03, 7.09]], "N": [[8.93, 9.74, 3.07], [5.2, 8.86, 3.18], [9.53, 7.92, 1.04], [4.17, 1.93, 1.03], [1.7, 5.52, 3.15], [0.94, 6.64, 5.27], [10.0, 5.95, 3.04], [10.13, 8.62, 5.33], [3.45, 2.37, 5.9], [5.76, 4.39, 2.18], [9.67, 5.24, 0.27], [2.5, 11.11, 0.19]], "O": [[4.06, 11.06, 2.5], [5.8, 9.9, 7.88], [2.01, 0.26, 5.2], [2.9, 5.05, 9.13], [8.48, 1.64, 11.23], [3.34, 2.67, 9.9], [5.85, 6.34, 4.09], [0.1, 10.6, 3.86], [10.31, 6.68, 7.15], [0.83, 8.61, 7.24], [11.19, 5.75, 9.39], [4.67, 0.25, 9.96], [3.51, 7.39, 4.64], [10.15, 1.06, 1.93], [7.94, 1.55, 8.56], [0.88, 10.33, 9.26], [5.79, 7.19, 8.07], [5.32, 6.94, 1.16], [10.03, 2.92, 7.46], [6.58, 11.14, 3.41], [9.42, 3.32, 2.88], [6.05, 2.41, 10.31], [8.11, 10.47, 5.56], [0.5, 9.44, 0.45], [7.95, 8.51, 7.19], [7.35, 3.71, 7.07], [10.62, 4.56, 4.87], [0.03, 1.87, 4.18], [9.0, 10.45, 0.42], [3.16, 4.93, 5.38], [0.15, 8.34, 2.79], [5.74, 8.43, 5.72], [1.81, 0.99, 2.57], [3.53, 3.28, 3.19], [0.62, 6.76, 0.55], [7.02, 8.98, 1.17], [6.88, 5.29, 10.95], [3.57, 0.14, 7.39], [5.43, 3.86, 4.84], [9.99, 10.17, 7.53], [3.69, 4.45, 0.53], [4.56, 11.05, 5.04], [8.73, 1.14, 4.08], [8.33, 3.67, 9.65], [3.55, 9.5, 9.31], [8.64, 6.24, 9.2], [7.67, 6.18, 1.93], [1.19, 4.22, 11.03], [7.8, 4.69, 4.3], [10.43, 8.28, 9.26], [4.59, 9.33, 0.5], [11.06, 0.66, 10.9]], "Si": [[8.5, 2.89, 7.7], [0.01, 7.64, 6.2], [9.66, 0.65, 0.48], [11.18, 9.41, 8.34], [2.75, 4.19, 10.44], [3.08, 0.71, 1.63], [3.82, 3.52, 4.8], [8.4, 5.15, 10.36], [6.31, 8.41, 7.26], [11.22, 8.12, 1.17], [9.92, 1.86, 3.3], [9.02, 9.45, 6.41], [10.09, 6.78, 8.74], [9.33, 4.6, 3.85], [4.43, 10.52, 8.38], [8.57, 9.27, 1.45], [5.09, 10.54, 3.61], [0.1, 5.43, 10.99], [3.45, 0.73, 5.84], [9.25, 6.32, 1.58], [6.32, 5.68, 1.18], [1.05, 0.62, 3.97], [8.06, 10.93, 4.01], [3.76, 10.21, 10.75], [5.08, 7.71, 4.44], [0.24, 5.72, 3.9], [4.54, 1.86, 10.61], [4.27, 3.55, 1.78], [0.9, 10.73, 10.84], [5.53, 8.5, 1.54], [6.26, 4.79, 3.84], [7.64, 2.21, 10.0], [2.44, 6.18, 4.51], [10.46, 9.27, 3.77]]}}, "density": {"method": "The volume that VASP's r²SCAN+rVV10 gave after the learned potential's quench.", "known_error": "It was 4% from the measured density (root mean square) in 45 oxide glasses and dense films.", "g_per_cm3": 2.6}, "thermal_conductivity": {"method": "Calculated by the harmonic theory of Allen and Feldman, in r²SCAN+rVV10 without spin, by our plane-wave PAW DFT code. That relaxed the cell's atoms again at its volume, to 0.003 eV/Å, and found its force constants by perturbation theory, at 500 eV and Γ. They were interpolated to 4×4×4 wavevectors, with the long-ranged forces of the Born charges. A mode's diffusivity sums its couplings to the others by the heat flux, and we gave that sum's delta function a Gaussian's standard deviation of 1.5 meV, which is four spacings of the lower half of the modes. The modes have Bose–Einstein statistics, and the structure is frozen at every temperature. Anharmonicity, the long free paths of sound waves, any electrons' heat and a film's interfaces are left out.", "known_error": "It usually reads low, and it failed its check on films. For about 55 bulk oxide glasses at room temperature, it gave a median 0.8 of the measured value, and 0.65 to 1.1 for eight in ten. About a quarter of those were measured as diffusivities, which we multiplied by our own heat capacities. For 19 oxide and nitride films the median was 0.8 too, but that range was 0.5 to 1.6, and it predicted the changes between one laboratory's films no better than assuming none. In–Zn and In–Ga–Zn oxides read 0.45 to 0.75, and no oxide of Hf or Zr could be checked. Other temperatures are nearly unchecked, and the cold values can be much lower still, as Si₃N₄'s was at 100 K.", "at_300_k_w_per_m_k": 0.846, "along_x_y_and_z_at_300_k_w_per_m_k": [1.04, 0.759, 0.741], "by_temperature_w_per_m_k": {"100 K": 0.391, "150 K": 0.562, "200 K": 0.685, "250 K": 0.776, "300 K": 0.846, "400 K": 0.943, "500 K": 1.0, "600 K": 1.04}}, "dielectric_response": {"method": "Perturbation theory in r²SCAN+rVV10 by our DFT code, on a shifted 2×2×2 mesh, with the ions' part from the harmonic modes at Γ. One soft mode can dominate that part in a cell.", "known_error": "These weren't themselves checked against measurements. In 356 oxide cells both constants were a median 2% above those of a method in VASP, whose static constant erred by about 25% against measured oxides. That one was 1.6 to 1.8 times too high for five of nine films with much La or Zr, and only 0.4 to 0.6 of the four highest measured constants, those of Nb₂O₅, SrTa₂O₆, LaLuO₃ and a bismuth borate.", "electronic_dielectric_constant": 2.5, "static_dielectric_constant": 5.33, "mean_born_charges_e": {"Ba": 2.62, "N": -1.99, "O": -1.71, "Si": 3.16}}, "run_times": ["r²SCAN+rVV10 relaxation, perturbation theory with a field and Allen–Feldman sums in our DFT code (100 atoms): 437 s on 16 vCPUs (AMD EPYC)."]}